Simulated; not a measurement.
{"formula": "TiTa2Se6", "space_group": "C2/m", "property": "plasma frequency and Fermi velocity", "method": {"name": "r²SCAN+rVV10", "program": "The DFT code and BoltzTraP2 26.3.1", "known_error": "In our tests on 28 metals, its plasma frequencies missed the measured ones by 13% in the median and were mostly too high, most of all in the magnets Fe and FeSn, at 1.7 and 2.6 times the measured."}, "notes": ["BoltzTraP2 interpolated the bands from 2118 irreducible k-points. The sums over the Fermi surface are at 300 K, without spin–orbit coupling. The plasma frequency is Drude's, unscreened. All electrons are taken to have one mean free path λ, which isn't calculated. Correlations that make electrons heavier are left out."], "structure": {"cell": {"a": 16.312, "b": 3.503, "c": 7.545, "beta": 109.13}, "sites": [["Ti", "2a", 0, 0, 0], ["Ta", "4i", 0.3347, 0, 0.6671], ["Se", "4i", 0.1656, 0, 0.0813], ["Se", "4i", 0.1665, 0, 0.5873], ["Se", "4i", 0.5001, 0, 0.7528]], "relaxed_in": "r²SCAN+rVV10", "starting_structure": "a calculated one from the Alexandria database"}, "values": {"plasma_frequency_eV": 3.78, "rms_fermi_velocity_1e5_m_per_s": 5.31, "resistivity_times_mean_free_path_1e-16_ohm_m2": 18.8, "lowest_plasma_frequency_eV": 1.17, "highest_plasma_frequency_eV": 4.7, "resistivity_times_mean_free_path_along_best_axis_1e-16_ohm_m2": 11.9, "resistivity_times_mean_free_path_along_worst_axis_1e-16_ohm_m2": 176}, "ground_state": {"method": "r²SCAN+rVV10", "program": "dft", "energy_above_hull_meV_per_atom": 19, "magnetic_order": "none"}, "notes_on_the_results": {"notes": ["The plasma frequency is 4.70 eV along b, 4.40 at 24° from [101] and 1.17 at 18° from [10−1], with a root mean square of 3.78. On their own k-mesh, these sums have 0.44 states per eV and atom at the Fermi level.", "The resistivity times λ is 11.9 × 10⁻¹⁶ Ω m² along b, 14.3 at 24° from [101] and 176 at 18° from [10−1], with a harmonic mean of 18.8."]}, "run_times": {"this_property": ["r²SCAN+rVV10 single point with band energies, 8 runs (9 atoms, 240 k-points): from 14 s (bands at 320 k-points) to 33 s (bands at 1,059 k-points) on 16 vCPUs (AMD EPYC), summing to 2.9 min.", "BoltzTraP2, band interpolation and Boltzmann transport, 4 runs (9 atoms): from 4 s (6 bands, 112 irreducible k-points) to 18 s (6 bands, 2,118 irreducible k-points) on 4 vCPUs (Intel Xeon), summing to 31 s.", "Together these used 48 vCPU-minutes."]}}